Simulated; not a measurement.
{"fragment": "Al(CH3)3Cl", "formula": "AlC3H9Cl", "face": "Al₃Ti(110)", "about": "Part of a network of reactions for the thermal atomic layer deposition of Al3Ti on itself. The slab was cut from the crystal at rev-vdW-DF2's lattice (a = 3.833, c = 8.610 Å), and is 8.1 Å thick, with its lowest 57% of atoms held and Al outermost. In rev-vdW-DF2 it had the lowest surface energy of 23 endings of 9 low-index faces that aren't polar, each in its smallest cell, at chemical potentials midway between those of the film's equilibria with its two neighbouring solids. In rev-vdW-DF2's tests of this slab with Cl, CO and an adatom, a finer k-mesh than the energies' moved an energy of adsorption by up to 0.03 eV (1.9%), a wider cell (where the site was the same) by 0.007 eV (0.5%), and more held layers by 0.07 eV (4.5%), where the percentages are of those energies' mean size.", "method": "Plane-wave PAW DFT. rev-vdW-DF2 made the structures and vibrations, from starts that learned potentials proposed, and r²SCAN+rVV10, optB88-vdW and RPBE are single points on those structures. optB88-vdW is close kin to rev-vdW-DF2, so their agreement shows little, and RPBE has no dispersion, so it binds large fragments too weakly. A star marks what is adsorbed. Each fragment is alone in its cell on a clean face, where a film that grows is crowded and rough. Energies are electronic, with no zero-point energy unless they say so. The slab is Al66Ti18, with its lowest 48 atoms held, in a cell of 1.40 nm² by 27.5 Å, with a dipole correction. Its k-mesh is 2×2 shifted for structures and 3×3 shifted for energies, which are extrapolated from a Gaussian smearing of 0.2 eV. Each energy had a search for lower electronic states. rev-vdW-DF2's also tested for a magnet, and the other methods have spin only where it found one. Free molecules and solids were relaxed in rev-vdW-DF2 too, in cells and meshes of their own, and each method has one cutoff for them and the slab. Atoms count as bonded within 1.22 times the sum of their covalent radii plus 0.1 Å, and hollows of different stacking aren't told apart. Wavenumbers are with the slab held still, so by the reduced mass the stretch of a bond to one of its atoms is too low, by up to about half where that atom is much the lighter.", "search": "The learned potential PET-MAD relaxed 112 starts, which were made by docking it at random sites. It then tried 96 changes to the lowest. Another learned potential relaxed 144 more starts. DFT relaxed 5 of the proposed structures.", "known_errors": ["Against 9 binding energies of H, O and small molecules on Ru, Rh and Ir, derived from measurements, the mean absolute error was 0.33 eV (29% of the mean size) in rev-vdW-DF2, 0.49 (43%) in r²SCAN+rVV10, 0.33 (29%) in optB88-vdW and 0.29 (25%) in RPBE. In rev-vdW-DF2, all of them were too strong. RPBE's error is mostly that of NH₃ and two alkanes, which it binds too weakly or not at all. In rev-vdW-DF2, 7 differences between them of over 0.2 eV (0.61 on average) were 25% off, and 100% had the right sign. So rev-vdW-DF2 missed our pass mark (0.2 eV and 25%, with differences under 50% off and 85% right in sign). Trends between faces are barely tested. No measured case had a halogen, a precursor or a large ligand, or was on Mo or a compound.", "In all 26 whole reactions that were checked against tabulated enthalpies (of metal halides, carbonyls and RuO₄), all four methods put the way from the gaseous precursor to the film too far uphill, by a mean 1.6 to 1.9 eV a molecule (47% to 57% of the mean size). Their spread doesn't show this error, and how it's shared among the steps is unknown.", "A random 75 early fragments were searched again, about three times as hard and from another seed. In rev-vdW-DF2 that found a state over 0.1 eV lower (3% of a mean formation energy) in 6 of them, by at most 0.8 eV. The larger ones among them had had about 50 to 65 starts on PET-MAD, where later ones have 112."], "first_starts_that_became_something_else_on_PET-MAD": {"Al(CH3)2Cl* + CH3*": 26, "Al(CH3)3* + Cl*": 16, "Al(CH3)Cl* + 2 CH3*": 5, "Al(CH3)2* + CH3* + Cl*": 4}, "formation_energy_eV": {"reaction": "Al(solid) + 3 CH4(g) + HCl(g) → Al(CH3)3Cl* + 2 H2(g)", "rev-vdW-DF2": -0.09, "r²SCAN+rVV10": -0.05, "optB88-vdW": -0.43, "RPBE": 0.96, "range": "1.39 eV, 363% of their mean size (0.38 eV without RPBE)", "signs": "differ, but only by RPBE's"}, "in_rev-vdW-DF2": {"bonded": "C to 1 Al; Cl to 1 Al", "bonds_to_the_slab_Å": {"C6–Al(s)": [2.11], "Cl14–Al(s)": [2.51]}, "own_bonds_Å": {"Al1–C2": 1.95, "Al1–C6": 2.29, "Al1–C10": 1.96, "Al1–Cl14": 2.31}, "bader_charge_e": -0.86, "bader_charges_e": {"Al1": 2.28, "C2": -0.71, "C6": -0.84, "C10": -0.72, "Cl14": -0.87}, "work_function_eV": {"clean": 4.3, "with_it": 4.25}, "largest_move_of_a_slab_atom_Å": 0.23, "poses_and_their_eV_above_it_on_the_structures_mesh": [["C to 1 Al; Cl to 1 Al", 0.0], ["Cl to 1 Al", 0.01], ["Cl to 1 Al", 0.03], ["C to 1 Al; Cl to 1 Al", 0.03], ["Cl to 2 Al", 0.11]], "structure_Å": "Al1 0.00 0.00 3.69; C2 1.09 0.29 5.29; H3 0.90 -0.50 6.04; H4 2.17 0.27 5.06; H5 0.86 1.25 5.76; C6 0.62 1.62 2.20; H7 0.21 0.70 1.75; H8 1.63 1.56 2.62; H9 -0.10 2.25 2.75; C10 -1.96 -0.07 3.60; H11 -2.35 -0.96 4.11; H12 -2.32 -0.10 2.56; H13 -2.42 0.81 4.08; Cl14 0.86 -1.86 2.63; Al(s) 0.70 2.35 0.23; Al(s) 0.68 -1.93 0.13"}, "run_times": ["a search for a fragment's poses with the learned potential PET-MAD (98 atoms): 762 s on 16 vCPUs (AMD EPYC).", "relaxations with a learned potential, and not DFT (98 atoms): 31 s on one shared H100.", "rev-vdW-DF2 relaxation of a slab, 6 runs (84 to 98 atoms): 22 to 291 s each on 16 vCPUs (AMD EPYC).", "rev-vdW-DF2 single point on a slab, with a search for lower electronic states, 4 runs (84 to 98 atoms): 15 to 256 s each on 16 vCPUs (AMD EPYC).", "r²SCAN+rVV10 single point on a slab, with a search for lower electronic states, 2 runs (84 to 98 atoms): 85 to 125 s each on 16 vCPUs (AMD EPYC).", "optB88-vdW single point on a slab, with a search for lower electronic states, 2 runs (84 to 98 atoms): 29 to 62 s each on 16 vCPUs (AMD EPYC).", "RPBE single point on a slab, with a search for lower electronic states, 2 runs (84 to 98 atoms): 21 to 33 s each on 16 vCPUs (AMD EPYC).", "rev-vdW-DF2 force constants of an adsorbate by finite differences in the DFT code, 3 runs (98 atoms): 367 to 540 s each on 16 vCPUs (AMD EPYC)."]}